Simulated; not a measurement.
{"formula": "Mg2Pt", "space_group": "I4/mcm", "property": "surface energy and work function", "of": {"face": "(1 1 0)", "termination": "half a plane of Mg, with Mg at 1.63 Å beneath it as cut"}, "method": {"name": "r²SCAN on a slab", "program": "dft", "known_error": "In our r²SCAN tests, work functions were 0.2 eV too low on average and up to 0.7 (37 faces of 16 crystals), and five elements' mean surface energies within 21% of measurement; compounds' are untested."}, "notes": ["The surface stress is rough: in our test on one face of a metal, it went from 0.8 to 1.9 N/m with the mesh and the thickness.", "The cut leaves half of one plane on each side, and a face that ends in a whole plane can have very different values.", "The cut breaks 23.8 Mg–Mg (3.07 to 3.27 Å) and 15.9 Mg–Pt (2.71 Å) bonds per nm², for the two new faces together.", "The slab is bare and stoichiometric. A learned potential (PET-OMat) chose its cut and starting positions, from which r²SCAN relaxed it. A reconstruction may have been missed, and no other thickness was tried.", "The values leave out spin–orbit coupling."], "values": {"surface_energy_J_per_m2": 1.13, "work_function_eV": 3.47, "tensile_surface_stress_averaged_over_directions_N_per_m": 0.5, "outer_atoms_move_out_from_slab_middle_A": {"Mg": -0.18}}, "structure": {"cell": {"a": 6.314, "c": 5.643}, "sites": [["Mg", "8h", 0.1829, 0.6829, 0], ["Pt", "4a", 0, 0, 0.25]], "relaxed_in": "r²SCAN", "starting_structure": "a calculated one from the Materials Project", "slab": {"atoms": 36, "thickness_A": 13.4, "surface_cell": {"a": 5.28, "b": 9.57, "gamma": 94.5}}}, "ground_state": {"method": "r²SCAN", "program": "dft", "energy_above_hull_meV_per_atom": 0, "magnetic_order": "none"}, "notes_on_the_results": {"notes": ["Another cut of this face gives 1.12 J/m², as the mean of its two sides."]}, "run_times": {"this_property": ["The learned potential PET-OMat, first guess at the structure, which DFT may not use (6 atoms): 14 s on 4 vCPUs (Intel Xeon).", "The learned potential PET-OMat, screening and relaxations of candidate slabs, 3 runs (at most 112 atoms): from 39 s (1 face) to 1.7 min (12 faces) on 16 vCPUs, summing to 3.1 min.", "r²SCAN relaxation in a fixed cell (18 atoms, 49 k-points, cell with vacuum, 4 steps): 56 s on 4 vCPUs (AMD EPYC).", "r²SCAN relaxation in a fixed cell (36 atoms, 28 k-points, cell with vacuum, 4 steps): 4 s on one H100 GPU.", "r²SCAN relaxation in a fixed cell, 3 runs (cell with vacuum, 4 steps): from 27 s (24 atoms, 49 k-points) to 66 s (60 atoms, 21 k-points) on 16 vCPUs (AMD EPYC), summing to 2.3 min.", "r²SCAN single point, 5 runs: from 22 s (6 atoms, 1,815 k-points) to 2.7 min (12 atoms, 990 k-points) on 4 vCPUs, summing to 6.0 min.", "r²SCAN single point, 5 runs: from 35 s (30 atoms, 90 k-points, cell with vacuum) to 74 s (60 atoms, 50 k-points, cell with vacuum) on 16 vCPUs (AMD EPYC), summing to 4.0 min.", "Together these used 3.0 vCPU-hours and 4 s of an H100.", "These runs were for 5 cuts of its faces together."]}}